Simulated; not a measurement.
{"material": "amorphous Sb₂₅Ge₁₅Te₃₁Se₂₉", "family": "selector and phase-change alloys", "design": {"base": "Sb", "second": "Te", "second_percent": 31, "third": "Se", "third_percent": 29, "fourth": "Ge", "fourth_percent": 15}, "nominal_atomic_percent": {"Ge": 15.0, "Sb": 25.0, "Se": 29.0, "Te": 31.0}, "method": "One cell of this glass, which learned potentials quenched from the melt and DFT then relaxed. One cell's values scatter about the glass's. The melts were cooled under a load, which was chosen to bring six trial glasses near their measured densities. So fast a quench leaves more disorder than a real glass has, and the composition may really crystallise or unmix. VASP then calculated the cells in r²SCAN+rVV10 at one k-point, without spin. A cell counts as relaxed if no force is over 0.15 eV/Å. A learned potential proposes how the ions follow a strain or a field, and directions in which it slides are pinned. That can leave one cell's modulus a fifth too high. The moduli are Voigt's averages, an upper bound. Neighbours are counted within 0.4 Å of the sum of their covalent radii but not across four-membered rings, and their means are over the atoms. The mean bond length averages each kind of bond's median. The formation energy is from the elements' crystals and molecules, whose runs had their own cutoff and k-meshes, with no correction. The electrons' responses are plain r²SCAN's. The spectrum is of independent electrons on a finer mesh, with the empty bands raised by HSE06's shift. Tauc's line is fitted where α is 100,000 to 400,000 per cm. The index is at 1550 nm, from that spectrum alone. The index leaves out the defects' absorption, below the Tauc gap or under 0.25 eV in r²SCAN. A nearly gapless cell's index can be a fifth from the others'.", "check_against_measurements": {"summary": "Against measurements on chalcogenide films and glasses, this method's mean error, and its root-mean-square error in a change, were: density 3% low and 4% (32 cases, and 1 with no value); Young's modulus 14% low and 20% (32 cases); index 7% high and 11% (18 cases); dielectric constant κ 4% high and 24% (8 cases, and 2 with no value); Tauc gap 22% low and 29% (27 cases). Over amorphous materials of all sorts, they were 1% high and 2% for 50 bond lengths, and 1% high and 13% for 53 coordination numbers. Between like materials the Tauc gap did no better than predicting no change. There were too few cases to judge dielectric constant κ. No formation energy or thermal conductivity was compared.", "properties": {"density": {"bar": "met", "least_change_taken_as_resolved": "10%"}, "Young's modulus": {"bar": "missed, with an error in a change of 20%, against a bar of 13% and 44% for predicting no change", "least_change_taken_as_resolved": "22%"}, "refractive index": {"bar": "missed, with an error in a change of 11%, against a bar of 3.5% and 22% for predicting no change", "least_change_taken_as_resolved": "13%"}, "mean bond length": {"bar": "missed, with an error in a change of 2.7% among films, against a bar of 2% and 22% for predicting no change", "least_change_taken_as_resolved": "4%"}, "mean coordination number": {"bar": "missed, with an error in a change of 13% (15% among films), against a bar of 10% and 69% for predicting no change", "least_change_taken_as_resolved": "17%"}}, "failed": {"Tauc gap, between like materials": "an error in a change of 29%, against a bar of 9% and 24% for predicting no change"}}, "atoms_in_the_cell": {"Ge": 15, "Sb": 26, "Se": 30, "Te": 32}, "density_g_per_cm3": 5.404, "youngs_modulus_gpa": 23.196, "mean_coordination": 2.563, "mean_bond_length_angstrom": 2.669, "formation_energy_ev_per_atom": -0.083, "refractive_index": 4.235, "tauc_gap_ev": 0.787, "bulk_modulus_gpa": 19.245, "shear_modulus_gpa": 8.928, "hse06_gap_between_levels_at_gamma_ev": 0.745, "failures": ["It gave no response to a field. Its ε∞ was very uneven or far too large, as a level in the gap can make it, and is left out."], "structure_from_the_learned_potential": {"cubic_cell_side_angstrom": 14.851, "positions_angstrom": {"Ge": [[9.397, 10.042, 8.571], [11.263, 0.453, 6.154], [4.022, 8.493, 10.842], [8.804, 13.274, 3.554], [8.302, 1.818, 10.823], [4.883, 4.518, 2.218], [5.914, 11.612, 9.178], [11.127, 11.619, 5.699], [13.368, 11.767, 11.562], [0.561, 12.947, 8.767], [1.128, 7.191, 11.968], [14.571, 0.566, 11.13], [5.935, 7.852, 1.495], [6.232, 0.58, 10.304], [13.889, 10.373, 3.846]], "Sb": [[13.965, 4.955, 13.713], [14.035, 1.897, 7.396], [9.114, 1.775, 2.818], [4.38, 1.439, 8.554], [2.226, 0.31, 1.667], [1.338, 4.359, 4.132], [13.195, 5.893, 5.362], [2.186, 12.302, 10.872], [1.18, 6.215, 8.303], [4.898, 12.461, 5.167], [12.102, 7.936, 1.557], [11.456, 8.878, 11.966], [1.761, 11.46, 1.376], [8.863, 5.482, 1.653], [5.853, 0.91, 3.569], [0.402, 12.46, 5.008], [8.891, 6.447, 9.441], [8.179, 14.696, 14.628], [4.513, 4.703, 6.657], [13.407, 2.017, 2.014], [5.016, 3.138, 12.598], [2.126, 7.687, 1.199], [9.668, 12.828, 11.489], [8.555, 10.057, 1.193], [4.826, 8.468, 6.828], [9.07, 4.25, 7.436]], "Se": [[1.121, 0.031, 7.481], [13.043, 9.885, 10.147], [0.486, 11.776, 12.817], [7.358, 13.52, 9.427], [9.165, 9.828, 10.963], [14.394, 7.596, 13.771], [3.766, 3.395, 4.468], [7.712, 8.319, 3.023], [9.845, 8.23, 14.76], [9.221, 11.082, 4.393], [0.276, 5.25, 11.003], [7.226, 10.369, 7.61], [5.475, 0.529, 12.57], [6.239, 2.705, 7.171], [7.963, 12.363, 13.382], [9.76, 0.618, 12.423], [0.152, 13.382, 1.946], [13.746, 2.437, 9.933], [3.732, 14.708, 4.766], [14.795, 11.211, 7.302], [13.923, 7.436, 7.437], [10.126, 7.987, 7.661], [12.319, 13.453, 4.777], [12.428, 9.669, 5.615], [10.672, 11.994, 8.027], [13.29, 13.653, 9.977], [0.437, 1.866, 3.826], [1.088, 3.746, 6.985], [4.1, 7.584, 2.965], [11.634, 12.053, 13.14]], "Te": [[7.6, 4.065, 3.766], [2.76, 10.841, 4.159], [5.307, 6.996, 9.159], [2.491, 7.139, 5.883], [11.945, 4.453, 7.45], [13.494, 0.629, 13.494], [0.008, 7.936, 3.246], [0.853, 1.949, 14.557], [6.488, 13.225, 2.271], [1.553, 9.005, 10.033], [9.609, 3.011, 0.332], [2.307, 0.207, 11.317], [5.913, 9.958, 0.05], [10.845, 6.921, 4.012], [3.571, 13.145, 0.11], [12.436, 10.743, 1.723], [11.456, 2.438, 4.251], [3.755, 12.141, 7.854], [11.219, 4.959, 12.892], [6.488, 5.79, 14.847], [4.929, 1.964, 1.103], [13.134, 4.769, 1.719], [3.503, 3.497, 10.246], [10.412, 13.948, 1.512], [10.031, 2.073, 8.963], [2.22, 4.855, 1.082], [5.488, 10.551, 11.529], [3.589, 6.977, 12.953], [7.612, 4.085, 11.84], [8.629, 14.806, 5.659], [11.609, 6.352, 10.482], [6.545, 6.482, 5.733]]}}, "structure_relaxed_by_dft": {"cubic_cell_side_angstrom": 14.873, "positions_angstrom": {"Ge": [[9.345, 10.066, 8.62], [11.172, 0.449, 6.194], [4.112, 8.44, 10.875], [8.736, 13.213, 3.619], [8.396, 1.798, 10.806], [4.739, 4.542, 2.25], [5.947, 11.696, 9.205], [11.104, 11.668, 5.765], [13.562, 11.712, 11.653], [0.667, 12.983, 8.617], [0.833, 8.028, 12.017], [14.629, 0.505, 11.129], [5.953, 7.89, 1.499], [6.307, 0.589, 10.359], [13.834, 10.372, 3.87]], "Sb": [[14.027, 5.021, 13.746], [14.023, 1.831, 7.453], [9.116, 1.763, 2.896], [4.387, 1.514, 8.703], [2.166, 0.188, 1.638], [1.254, 4.193, 4.408], [13.304, 5.959, 5.501], [2.446, 12.347, 10.544], [1.199, 6.473, 8.525], [4.792, 12.223, 4.911], [12.254, 7.799, 1.708], [11.464, 8.914, 11.999], [1.367, 11.444, 0.857], [8.859, 5.362, 1.65], [5.759, 0.837, 3.521], [0.507, 12.439, 4.786], [8.9, 6.462, 9.527], [8.098, 14.609, 14.779], [4.535, 4.735, 6.746], [13.339, 1.915, 2.048], [5.098, 3.155, 12.736], [2.076, 7.692, 1.053], [9.77, 12.922, 11.551], [8.719, 9.971, 1.137], [4.627, 8.466, 6.925], [9.116, 4.37, 7.395]], "Se": [[1.194, 0.092, 7.44], [13.215, 9.822, 10.26], [0.734, 11.661, 12.795], [7.479, 13.535, 9.568], [9.134, 9.83, 10.99], [14.21, 7.599, 14.162], [3.764, 3.345, 4.558], [7.719, 8.346, 3.021], [9.952, 8.078, 14.782], [9.19, 11.047, 4.483], [0.124, 5.922, 11.024], [7.192, 10.434, 7.609], [5.527, 0.56, 12.627], [6.295, 2.78, 7.302], [8.082, 12.338, 13.482], [9.939, 0.617, 12.282], [14.846, 13.397, 1.798], [13.883, 2.446, 10.007], [3.705, 14.548, 4.7], [0.17, 11.228, 7.158], [13.916, 7.563, 7.552], [10.044, 8.013, 7.685], [12.217, 13.502, 4.784], [12.428, 9.75, 5.705], [10.681, 11.997, 8.111], [13.449, 13.567, 9.951], [0.373, 1.72, 3.835], [0.965, 3.697, 7.058], [4.077, 7.572, 2.889], [11.78, 12.068, 13.172]], "Te": [[7.504, 4.012, 3.779], [2.655, 10.806, 3.732], [5.441, 6.94, 9.148], [2.414, 7.056, 5.841], [12.023, 4.395, 7.526], [13.594, 0.483, 13.525], [14.852, 7.97, 3.363], [0.819, 1.935, 14.571], [6.434, 13.151, 2.259], [2.122, 9.192, 9.336], [9.597, 2.895, 0.342], [2.33, 0.175, 11.323], [6.056, 9.965, 0.007], [10.941, 6.837, 4.22], [3.479, 13.111, 0.019], [12.413, 10.649, 1.698], [11.472, 2.497, 4.333], [3.988, 12.796, 7.968], [11.29, 4.87, 12.86], [6.515, 5.78, 0.04], [4.789, 1.958, 1.087], [12.999, 4.661, 1.613], [3.55, 3.608, 10.447], [10.339, 13.972, 1.626], [10.033, 2.129, 8.866], [2.125, 4.894, 1.088], [5.527, 10.582, 11.526], [3.419, 7.069, 12.998], [7.727, 4.031, 11.909], [8.505, 14.856, 5.652], [11.661, 6.364, 10.509], [6.45, 6.546, 5.722]]}}, "run_times": ["melt and quench on a learned NEP in LAMMPS, and an anneal on PET-MAD-S 1.6, 6 runs (97 to 103 atoms): 849 to 1,201 s each on 4 vCPUs (AMD EPYC, Intel Xeon).", "r²SCAN+rVV10 relaxation in VASP, 6 runs (97 to 103 atoms): 478 to 1,505 s each on 16 vCPUs (AMD EPYC, Intel Xeon).", "r²SCAN response to a field in VASP, with no result, 2 runs: 96 to 10,963 s each on 16 vCPUs (AMD EPYC).", "r²SCAN+rVV10 elastic constants in VASP, 6 runs (97 to 103 atoms): 712 to 1,357 s each on 16 vCPUs (AMD EPYC, Intel Xeon).", "HSE06 levels in VASP, 4 runs (97 to 103 atoms): 178 to 321 s each on 16 vCPUs (AMD EPYC, Intel Xeon).", "r²SCAN optical spectrum in VASP, 4 runs (97 to 103 atoms): 450 to 929 s each on 16 vCPUs (AMD EPYC, Intel Xeon).", "r²SCAN response to a field in VASP, 2 runs (103 atoms): 1,842 to 4,218 s each on 16 vCPUs (AMD EPYC, Intel Xeon).", "r²SCAN+rVV10 force constants in VASP, 2 runs (103 atoms): 584 to 951 s each on 16 vCPUs (AMD EPYC, Intel Xeon)."]}